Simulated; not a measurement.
{"formula": "Ti6ZnIn5", "space_group": "Cmmm", "property": "plasma frequency and Fermi velocity", "method": {"name": "r²SCAN", "program": "The DFT code and BoltzTraP2 26.3.1", "known_error": "In our tests on 28 metals, its plasma frequencies missed the measured ones by 13% in the median and were mostly too high, most of all in the magnets Fe and FeSn, at 1.7 and 2.6 times the measured."}, "notes": ["BoltzTraP2 interpolated the bands from 257 irreducible k-points. The sums over the Fermi surface are at 300 K, without spin–orbit coupling. The plasma frequency is Drude's, unscreened. All electrons are taken to have one mean free path λ, which isn't calculated. Correlations that make electrons heavier are left out.", "These are the figures of the magnetic order that is given, and can change much with that order.", "The remaining notes are on the crystal's structure and ground state.", "r²SCAN can give a metal moments that are too large, or that the real one lacks, and can choose the wrong order."], "caution": "The crystal's structure or ground state is in some doubt; see the notes after the results.", "values": {"plasma_frequency_eV": 2.96, "rms_fermi_velocity_1e5_m_per_s": 4.39, "resistivity_times_mean_free_path_1e-16_ohm_m2": 26.7, "lowest_plasma_frequency_eV": 1.9, "highest_plasma_frequency_eV": 3.55, "resistivity_times_mean_free_path_along_best_axis_1e-16_ohm_m2": 18.7, "resistivity_times_mean_free_path_along_worst_axis_1e-16_ohm_m2": 59.5, "spin_polarisation_of_current_percent": -22}, "structure": {"cell": {"a": 4.167, "b": 12.512, "c": 8.569}, "sites": [["Ti", "4k", 0, 0, 0.2435], ["Ti", "8n", 0, 0.3357, 0.244], ["Zn", "2b", 0.5, 0, 0], ["In", "2c", 0.5, 0, 0.5], ["In", "4i", 0, 0.1612, 0], ["In", "4j", 0, 0.167, 0.5]], "relaxed_in": "r²SCAN", "starting_structure": "a calculated one from the Alexandria database"}, "ground_state": {"method": "r²SCAN", "program": "dft", "energy_above_hull_meV_per_atom": 6, "magnetic_order": "ferrimagnetic", "kind_of_order_is_decided_in_this_method": false}, "notes_on_the_results": {"notes": ["The plasma frequency is 3.55 eV along a, 3.17 along b and 1.90 along c, with a root mean square of 2.96.", "The resistivity times λ is 18.7 × 10⁻¹⁶ Ω m² along a, 23.7 along b and 59.5 along c, with a harmonic mean of 26.7.", "The mean plasma frequency is 1.85 eV for the majority spin and 2.31 eV for the minority spin, which add in squares. In these sums the two spins have 0.16 and 0.16 states per eV and atom, with root-mean-square velocities of 3.84 and 4.91 × 10⁵ m/s. With one relaxation time, the current's spin polarisation is 22%, in favour of the minority spin.", "The remaining notes are on the crystal's structure and ground state.", "The magnetic order is undecided, since the lowest states are too close to rank with confidence.", "In its magnetic order, a distortion shifts atoms by up to 0.01 Å, which is averaged out in the structure that is given."]}, "run_times": {"this_property": ["r²SCAN single point with band energies, 3 runs (12 atoms, 400 k-points, spin-polarised): from 76 s (bands at 91 k-points) to 91 s (bands at 320 k-points) on 16 vCPUs (AMD EPYC), summing to 4.3 min.", "BoltzTraP2, band interpolation and Boltzmann transport, 2 runs (12 atoms): 8 s (16 bands, 257 irreducible k-points) and 10 s (15 bands, 91 irreducible k-points) on 4 vCPUs (AMD EPYC).", "Together these used 69 vCPU-minutes."]}}